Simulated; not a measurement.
{"material": "amorphous Sn₇₇Ga₁₂In₁₁ oxide", "family": "amorphous oxide semiconductors", "design": {"base": "Sn", "second": "In", "second_percent": 11, "third": "Ga", "third_percent": 12, "fourth": null, "fourth_percent": 0}, "nominal_atomic_percent": {"Ga": 4.16, "In": 3.81, "O": 65.34, "Sn": 26.69}, "method": "One cell of this glass, which learned potentials quenched from the melt and DFT then relaxed. One cell's values scatter about the glass's. Springs kept the hot anions from pairing. So fast a quench leaves more disorder than a real glass has, and the composition may really crystallise or unmix. VASP then calculated the cells in r²SCAN+rVV10 at one k-point, without spin. A cell counts as relaxed if no force is over 0.15 eV/Å. A learned potential proposes how the ions follow a strain or a field, and directions in which it slides are pinned. That can leave one cell's modulus a fifth too high. The moduli are Voigt's averages, an upper bound. Neighbours are counted within 1.32 times the cation's usual distance to its three nearest anions, and their means are over the cations. The mean bond length averages each kind of bond's median. The formation energy is from the elements' crystals and molecules, whose runs had their own cutoff and k-meshes, with no correction. The electrons' responses are plain r²SCAN's. The spectrum is of independent electrons on a finer mesh, with the empty bands raised by HSE06's shift. Tauc's line is fitted where α is 30,000 to 200,000 per cm, and no gap is given where it ends well below the cells' lowest transitions. The index is at 633 nm, from ε∞ in a finite field, with that spectrum's dispersion.", "check_against_measurements": {"summary": "Against measurements on dense films and bulk glasses of oxides and oxynitrides, this method's mean error, and its root-mean-square error in a change, were: density 1% low and 5% (45 cases); Young's modulus 18% low and 21% (29 cases); index 1% high and 3% (34 cases); dielectric constant κ 3% low and 37% (76 cases); Tauc gap 13% low and 23% (31 cases, and 1 with no value). Over amorphous materials of all sorts, they were 1% high and 2% for 50 bond lengths, and 1% high and 13% for 53 coordination numbers. No formation energy or thermal conductivity was compared.", "properties": {"density": {"bar": "met", "least_change_taken_as_resolved": "12%"}, "Young's modulus": {"bar": "missed, with an error in a change of 21% (23% among films), against a bar of 11% and 64% for predicting no change", "least_change_taken_as_resolved": "26%"}, "refractive index": {"bar": "missed, with an error in a change of 4.1% among films, against a bar of 3.5% and 19% for predicting no change", "least_change_taken_as_resolved": "7%"}, "dielectric constant κ": {"bar": "missed, with an error in a change of 37% (45% among films), against a bar of 15% and 90% for predicting no change", "least_change_taken_as_resolved": "57%"}, "mean bond length": {"bar": "missed, with an error in a change of 2.7% among films, against a bar of 2% and 22% for predicting no change", "least_change_taken_as_resolved": "4%"}, "mean coordination number": {"bar": "missed, with an error in a change of 13% (15% among films), against a bar of 10% and 69% for predicting no change", "least_change_taken_as_resolved": "17%"}}}, "atoms_in_the_cell": {"Ga": 4, "In": 4, "O": 66, "Sn": 27}, "density_g_per_cm3": 6.37, "youngs_modulus_gpa": 115.619, "mean_coordination": 5.657, "mean_bond_length_angstrom": 2.056, "formation_energy_ev_per_atom": -1.744, "bulk_modulus_gpa": 105.282, "shear_modulus_gpa": 43.896, "failures": [], "structure_from_the_learned_potential": {"cubic_cell_side_angstrom": 10.946, "positions_angstrom": {"Ga": [[8.184, 8.892, 4.753], [5.662, 10.76, 0.444], [10.378, 9.502, 10.179], [7.305, 0.467, 3.224]], "In": [[2.289, 10.815, 10.631], [10.705, 1.639, 9.878], [4.771, 5.357, 8.509], [5.647, 0.689, 6.206]], "O": [[7.285, 8.737, 8.18], [4.814, 3.089, 2.837], [2.084, 2.594, 3.86], [7.122, 9.803, 5.988], [6.12, 3.396, 8.623], [7.122, 1.459, 4.927], [3.411, 5.129, 6.853], [2.982, 8.072, 4.18], [9.719, 10.631, 8.899], [8.834, 8.799, 10.907], [1.803, 1.576, 9.265], [6.276, 4.516, 0.756], [8.357, 7.073, 5.141], [4.204, 0.448, 10.371], [0.299, 8.045, 9.481], [7.279, 10.749, 1.381], [5.468, 6.744, 9.886], [5.58, 4.113, 5.561], [10.17, 2.619, 5.286], [6.14, 1.713, 10.928], [3.644, 3.804, 9.549], [2.561, 1.47, 1.488], [10.069, 2.092, 7.95], [0.66, 3.226, 0.056], [8.743, 2.577, 10.197], [4.594, 9.525, 1.606], [10.614, 2.384, 2.79], [2.989, 10.454, 3.58], [4.057, 6.839, 1.818], [6.73, 7.556, 1.041], [1.722, 2.876, 6.632], [9.062, 7.151, 2.231], [0.332, 5.914, 0.191], [1.434, 7.365, 6.71], [6.667, 8.648, 3.477], [5.426, 0.28, 3.332], [2.882, 8.757, 10.426], [1.105, 8.377, 1.749], [8.068, 4.317, 4.658], [8.757, 4.304, 7.42], [4.205, 1.314, 7.688], [1.315, 0.199, 5.856], [0.157, 7.63, 4.122], [3.904, 7.759, 7.486], [8.382, 6.129, 10.328], [8.688, 10.116, 3.429], [0.442, 4.913, 2.819], [10.713, 5.176, 5.507], [5.868, 9.266, 10.284], [2.014, 10.056, 8.405], [2.734, 4.429, 1.251], [2.782, 6.262, 9.43], [9.67, 9.214, 6.019], [6.268, 5.385, 3.242], [5.231, 7.236, 5.163], [7.323, 0.893, 7.701], [3.265, 5.186, 4.221], [6.327, 6.374, 7.308], [8.825, 4.326, 1.86], [4.658, 9.808, 5.784], [4.168, 1.85, 5.125], [0.427, 4.771, 8.68], [9.502, 6.967, 7.751], [7.567, 2.212, 2.591], [0.231, 10.728, 3.327], [0.258, 10.873, 0.118]], "Sn": [[10.392, 7.179, 6.0], [10.707, 3.748, 6.978], [8.025, 2.71, 8.264], [8.549, 10.171, 7.435], [1.386, 9.195, 3.559], [7.516, 2.937, 0.749], [7.56, 5.833, 1.6], [6.78, 5.81, 5.401], [7.236, 7.769, 9.916], [9.839, 4.034, 3.792], [4.33, 5.03, 2.405], [0.481, 1.32, 4.463], [10.187, 6.253, 9.435], [4.705, 9.244, 3.687], [1.894, 4.669, 10.227], [3.69, 1.331, 3.158], [1.35, 3.088, 1.914], [6.496, 3.158, 4.059], [5.72, 8.373, 6.854], [2.182, 8.072, 8.616], [4.738, 2.151, 9.482], [3.192, 6.791, 5.699], [3.324, 3.611, 5.535], [0.125, 6.729, 2.07], [4.498, 7.974, 0.288], [2.197, 0.878, 7.461], [8.017, 8.955, 1.848]]}}, "structure_relaxed_by_dft": {"cubic_cell_side_angstrom": 10.923, "positions_angstrom": {"Ga": [[8.171, 8.868, 4.739], [5.656, 10.746, 0.422], [10.376, 9.471, 10.162], [7.323, 0.471, 3.213]], "In": [[2.291, 10.81, 10.652], [10.654, 1.629, 9.869], [4.747, 5.347, 8.498], [5.624, 0.677, 6.193]], "O": [[7.286, 8.71, 8.157], [4.83, 3.081, 2.832], [2.088, 2.574, 3.832], [7.101, 9.781, 5.975], [6.099, 3.386, 8.636], [7.133, 1.439, 4.944], [3.404, 5.111, 6.841], [2.989, 8.058, 4.168], [9.685, 10.612, 8.897], [8.829, 8.748, 10.876], [1.778, 1.573, 9.253], [6.205, 4.546, 0.81], [8.352, 7.044, 5.127], [4.213, 0.385, 10.245], [0.296, 8.005, 9.447], [7.293, 10.741, 1.35], [5.45, 6.713, 9.88], [5.576, 4.085, 5.591], [10.142, 2.603, 5.267], [6.031, 1.762, 0.08], [3.617, 3.795, 9.536], [2.594, 1.475, 1.441], [10.031, 2.088, 7.933], [0.641, 3.219, 0.055], [8.681, 2.563, 10.188], [4.587, 9.53, 1.589], [10.583, 2.379, 2.761], [2.99, 10.443, 3.557], [4.054, 6.843, 1.824], [6.716, 7.555, 1.041], [1.715, 2.872, 6.606], [9.055, 7.146, 2.243], [0.324, 5.896, 0.196], [1.432, 7.335, 6.691], [6.658, 8.634, 3.457], [5.442, 0.278, 3.323], [2.87, 8.752, 10.404], [1.114, 8.368, 1.729], [8.056, 4.291, 4.658], [8.72, 4.311, 7.401], [4.173, 1.361, 7.641], [1.308, 0.194, 5.826], [0.166, 7.619, 4.11], [3.895, 7.74, 7.475], [8.349, 6.08, 10.314], [8.697, 10.092, 3.417], [0.453, 4.906, 2.82], [10.69, 5.167, 5.487], [5.874, 9.239, 10.244], [1.972, 10.03, 8.37], [2.738, 4.428, 1.242], [2.773, 6.255, 9.416], [9.658, 9.201, 6.017], [6.261, 5.407, 3.275], [5.233, 7.207, 5.17], [7.284, 0.889, 7.709], [3.278, 5.163, 4.203], [6.326, 6.351, 7.322], [8.803, 4.339, 1.848], [4.639, 9.779, 5.772], [4.185, 1.851, 5.089], [0.42, 4.754, 8.655], [9.468, 6.939, 7.732], [7.577, 2.226, 2.6], [0.241, 10.711, 3.272], [0.255, 10.85, 0.14]], "Sn": [[10.373, 7.166, 5.989], [10.677, 3.74, 6.955], [7.993, 2.714, 8.246], [8.526, 10.161, 7.421], [1.39, 9.179, 3.547], [7.465, 2.963, 0.766], [7.531, 5.846, 1.642], [6.783, 5.781, 5.421], [7.222, 7.724, 9.883], [9.817, 4.02, 3.773], [4.36, 5.019, 2.368], [0.479, 1.313, 4.432], [10.149, 6.224, 9.417], [4.705, 9.222, 3.67], [1.879, 4.661, 10.206], [3.707, 1.329, 3.127], [1.351, 3.087, 1.903], [6.483, 3.128, 4.085], [5.709, 8.348, 6.848], [2.174, 8.057, 8.596], [4.704, 2.146, 9.464], [3.185, 6.767, 5.678], [3.325, 3.596, 5.524], [0.135, 6.721, 2.066], [4.487, 7.966, 0.28], [2.172, 0.875, 7.445], [8.015, 8.946, 1.829]]}}, "run_times": ["melt and quench on the learned potential PET-MAD-S 1.6 (with VASP's single points, to correct its pressure), 6 runs (101 atoms): 2,706 to 5,806 s each on 16 vCPUs (AMD EPYC).", "r²SCAN+rVV10 relaxation in VASP, 6 runs (101 atoms): 833 to 4,713 s each on 16 vCPUs (AMD EPYC, Intel Xeon).", "r²SCAN response to a field in VASP, 4 runs (101 atoms): 2,147 to 5,131 s each on 16 vCPUs (AMD EPYC).", "r²SCAN+rVV10 force constants in VASP, 4 runs (101 atoms): 1,493 to 2,956 s each on 16 vCPUs (AMD EPYC, Intel Xeon).", "r²SCAN+rVV10 elastic constants in VASP, 6 runs (101 atoms): 2,128 to 8,815 s each on 16 vCPUs (AMD EPYC, Intel Xeon).", "HSE06 levels in VASP, 4 runs (101 atoms): 285 to 361 s each on 16 vCPUs (AMD EPYC, Intel Xeon).", "r²SCAN optical spectrum in VASP, 4 runs (101 atoms): 1,707 to 2,830 s each on 16 vCPUs (AMD EPYC)."]}